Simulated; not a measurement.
{"formula": "La2Ti2O7", "space_group": "P2_1", "property": "the gap in a hybrid made for molecules, with unscreened exchange at long range", "method": {"name": "a long-range corrected hybrid, starting from the crystal as relaxed in r²SCAN", "program": "dft", "settings": {"hybrid": "LC-wPBE"}, "run_in": "LC-ωPBE", "as_run": ["The DFT code calculated the crystal as relaxed in r²SCAN, with no atom moved, in LC-ωPBE, which has no exact exchange at short range and 100% at long range, on PBE."], "in_general": "CAM-B3LYP (Yanai et al., 2004) and LC-ωPBE (Vydrov and Scuseria, 2006) lack a crystal's screening. Spin–orbit coupling and zero-point motion are left out. Allowing for those, in our tests CAM-B3LYP's gaps were 1 to 3 eV too wide in semiconductors and main-group oxides, and LC-ωPBE's 4 to 5, reaching 5 and 7 with partly filled d shells. CAM-B3LYP was within about 1 eV in alkali halides and alkaline-earth fluorides. The DFT code gives the levels and the moments. Our own scripts find the band edges, taking levels between the k-mesh's points from a like hybrid of shorter range."}, "notes": ["The DFT code calculated the crystal as relaxed in r²SCAN, with no atom moved, in LC-ωPBE, which has no exact exchange at short range and 100% at long range, on PBE."], "values": {"band_gap_by_LC-ωPBE_in_eV": 9.88}, "structure": {"cell": {"a": 7.784, "b": 5.564, "c": 13.078, "beta": 98.57}, "sites": [["La", "2a", 0.1474, 0, 0.0819], ["La", "2a", 0.2267, 0.5906, 0.4026], ["La", "2a", 0.2792, 0.0963, 0.6148], ["La", "2a", 0.3505, 0.5429, 0.8894], ["Ti", "2a", 0.0318, 0.5845, 0.6193], ["Ti", "2a", 0.0775, 0.0533, 0.8225], ["Ti", "2a", 0.4168, 0.5491, 0.1741], ["Ti", "2a", 0.4726, 0.0858, 0.379], ["O", "2a", 0.0334, 0.3308, 0.5178], ["O", "2a", 0.0297, 0.8959, 0.686], ["O", "2a", 0.0864, 0.7929, 0.9076], ["O", "2a", 0.1033, 0.3861, 0.7266], ["O", "2a", 0.1216, 0.2734, 0.9303], ["O", "2a", 0.1741, 0.6319, 0.1952], ["O", "2a", 0.2233, 0.0508, 0.3924], ["O", "2a", 0.2733, 0.6612, 0.5932], ["O", "2a", 0.3274, 0.0217, 0.8084], ["O", "2a", 0.3834, 0.2782, 0.1028], ["O", "2a", 0.4033, 0.7633, 0.0611], ["O", "2a", 0.4381, 0.4001, 0.3154], ["O", "2a", 0.476, 0.3302, 0.5197], ["O", "2a", 0.4897, 0.8919, 0.2704]], "relaxed_in": "r²SCAN", "starting_structure": "a measured one from the Crystallography Open Database"}, "notes_on_the_results": {"notes": ["Band gap (LC-ωPBE): 9.88 eV, indirect, from a point near k = (0, 0.18, 0) to Γ. At their nearest, the two edges' k-points lie 0.20 Å⁻¹ apart. The least direct gap is 9.90 eV, at Γ. r²SCAN's own gap is 3.31 eV, and its least direct gap is 3.33 eV. Here k is in the reciprocal axes of the conventional cell."]}, "run_times": {"this_calculation": ["LC-ωPBE single point (44 atoms, 12 k-points): 8.8 min on 16 vCPUs (AMD EPYC).", "The DFT code, double-range-separated hybrid single point with band energies (44 atoms, 12 k-points, bands at 7 k-points): 12 min on 16 vCPUs (AMD EPYC).", "Together these used 5.6 vCPU-hours."]}}